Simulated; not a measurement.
{"formula": "Ca2SiO3(OH)2", "space_group": "Pbca", "property": "surface energy and band edges", "of": {"face": "(0 1 0)", "termination": "CaO2, with CaO at 0.42 Å beneath it as cut"}, "method": {"name": "r²SCAN on a slab, with HSE06 for the band edges that are marked so", "program": "dft", "known_error": "In our tests on ten faces, ionisation energies were on average 0.4 eV off in HSE06 and 0.8 in r²SCAN, and up to 1.1 and 1.7 too low (MgO), and seven faces' affinities 0.3 and 0.4 eV off on average, and up to 0.9 and 1.2; the surface energy is untested."}, "notes": ["The band edges are the crystal's own, and leave out the face's states in the gap.", "The cut breaks 23.1 Ca–O (2.32 to 2.92 Å) bonds per nm², for the two new faces together.", "The slab is bare and stoichiometric. A learned potential (PET-OMat) chose its cut and starting positions, from which r²SCAN relaxed it, with its middle held. A reconstruction may have been missed.", "The remaining notes are on the crystal's structure and ground state.", "The gap in r²SCAN is typically 20 to 30% too narrow, by our tests."], "caution": "Some of these results are doubtful; see the notes after them.", "structure": {"cell": {"a": 9.169, "b": 10.652, "c": 9.439}, "sites": [["Ca", "8c", 0.0054, 0.1117, 0.1546], ["Ca", "8c", 0.1695, 0.0688, 0.5164], ["H", "8c", 0.0587, 0.6204, 0.7614], ["H", "8c", 0.1002, 0.6766, 0.0688], ["Si", "8c", 0.2133, 0.1594, 0.8317], ["O", "8c", 0.0476, 0.6046, 0.1051], ["O", "8c", 0.0992, 0.1909, 0.7054], ["O", "8c", 0.1382, 0.0645, 0.9453], ["O", "8c", 0.1529, 0.5726, 0.7521], ["O", "8c", 0.2066, 0.7207, 0.4]], "relaxed_in": "r²SCAN", "starting_structure": "a measured one from the Crystallography Open Database", "slab": {"atoms": 160, "thickness_A": 21.3, "surface_cell": {"a": 9.17, "b": 9.44, "gamma": 90.0}}}, "values": {"surface_energy_J_per_m2": 0.95, "ionisation_energy_eV": 6.21, "electron_affinity_eV": 0.79, "ionisation_energy_hse06_eV": 6.98, "electron_affinity_hse06_eV": 0.48, "gap_at_face_eV": 4.27, "filled_surface_states_above_valence_top_eV": 0.53, "empty_surface_states_below_conduction_bottom_eV": 0.62, "tensile_surface_stress_averaged_over_directions_N_per_m": 0.1, "outer_atoms_move_out_from_slab_middle_A": {"O": {"least": -0.23, "greatest": 0.02}, "Ca": -0.11}}, "ground_state": {"method": "r²SCAN", "program": "dft", "energy_above_hull_meV_per_atom": 0, "magnetic_order": "none"}, "notes_on_the_results": {"notes": ["Relaxing moves H atoms by up to 1.7 Å, so the values are of a face that has rearranged, and may no longer end as it was cut.", "The lowest of the face's empty states lies only 1.41 eV under the vacuum level, and so may reach well outside the face."]}, "run_times": {"this_property": ["The learned potential PET-OMat, first guess at the structure, which DFT may not use (80 atoms): 17 s on 4 vCPUs (AMD EPYC).", "The learned potential PET-OMat, screening and relaxations of candidate slabs, 5 runs: from 8 s (at most 128 atoms) to 14 min (at most 200 atoms, 6 faces) on 16 vCPUs, summing to 27 min.", "r²SCAN relaxation in a fixed cell, 8 runs (4 k-points, cell with vacuum): from 19 s (80 atoms, 6 steps) to 6.6 min (240 atoms, 7 steps) on 16 vCPUs, summing to 22 min.", "r²SCAN single point, 15 runs: from 16 s (80 atoms, 18 k-points) to 3.5 min (160 atoms, 6 k-points, cell with vacuum) on 16 vCPUs, summing to 20 min.", "r²SCAN single point with band energies, 5 runs: from 7 s (80 atoms, 8 k-points, bands at 1 k-point) to 11 min (240 atoms, 6 k-points, bands at 12 k-points, cell with vacuum) on 16 vCPUs, summing to 26 min.", "HSE06 single point (80 atoms, 8 k-points): 20 s on 32 vCPUs (AMD EPYC).", "HSE06 single point, 4 runs (4 k-points, cell with vacuum): from 1.8 min (80 atoms) to 7.5 min (160 atoms) on 16 vCPUs, summing to 16 min.", "Together these used 30 vCPU-hours.", "These runs were for 4 cuts of its faces together."]}}